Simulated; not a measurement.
{"formula": "MnGaF5", "space_group": "C2/c", "property": "magnetic ordering temperature, exchange couplings and magnons", "method": {"name": "r²SCAN+U (U = 1.7 eV on Mn) fit to collinear orders' energies, with a classical Monte Carlo", "program": "The DFT code and UppASD 6.0.2", "known_error": "On oxides and fluorides with a U it was mostly too low, and came within a quarter of the measured ordering temperature for 7 of 9 in our first test but only 1 of 11 in a second, where it gave 0.1 to 2 times the measured one, and it was far too high for a ferromagnetic iodide."}, "notes": ["These values belong to the calculated collinear order, which may well not be the real one, and another order would have others.", "The couplings are from the energies of collinear orders, with the relaxed crystal held. 16 runs were made, in cells of up to 28 atoms. The k-meshes have 30 to 63 points.", "The model leaves out anisotropy, which can hold a collinear order against a small gain.", "The Curie–Weiss temperature is much rougher than an ordering temperature, and can have the wrong sign where couplings compete.", "A coupling's neighbours are the number of such pairs that an atom of its first site has, on average.", "With the same couplings, quantum spins S would have mean-field and Curie–Weiss temperatures (S + 1)/S times as large as these classical ones.", "With a U the couplings and magnons may still be too strong. Classical spins order too low, which can hide that in the temperature.", "The remaining notes are on the crystal's structure and ground state.", "In our tests on five chlorides and bromides, the gap in r²SCAN with a U was up to 1.5 eV too narrow. We have tested no fluoride, whose gap may be several eV too narrow.", "r²SCAN+U can choose the wrong magnetic order, or give one to a crystal that really has none."], "caution": "Some of these results are doubtful; see the notes after them.", "structure": {"cell": {"a": 8.593, "b": 6.228, "c": 7.411, "beta": 115.74}, "sites": [["Mn", "4e", 0, 0.4629, 0.25], ["Ga", "4a", 0, 0, 0], ["F", "4e", 0, 0.0862, 0.25], ["F", "8f", 0.0209, 0.2972, 0.9687], ["F", "8f", 0.2375, 0.0336, 0.6266]], "relaxed_in": "r²SCAN+U (U = 1.7 eV on Mn)", "starting_structure": "a calculated one from the Alexandria database"}, "values": {"neel_temperature_K": null, "mean_field_temperature_K": null, "curie_weiss_temperature_K": -15, "model_keeps_the_order": false, "magnon_bandwidth_meV": null, "mean_spins_with_what_they_induce_μB": {"Mn": 5.0}, "chief_couplings": [{"pair": "Mn–Mn", "distance_Å": 3.73, "neighbours": 2, "spins": "opposed", "J_meV": -1.14}, {"pair": "Mn–Mn", "distance_Å": 5.04, "neighbours": 2, "spins": "opposed", "J_meV": -0.04}, {"pair": "Mn–Mn", "distance_Å": 5.31, "neighbours": 4, "spins": "parallel", "J_meV": -0.16}, {"pair": "Mn–Mn", "distance_Å": 5.58, "neighbours": 2, "spins": "opposed", "J_meV": -0.33}, {"pair": "Mn–Mn", "distance_Å": 6.85, "neighbours": 2, "spins": "opposed", "J_meV": -0.04}, {"pair": "Mn–Mn", "distance_Å": 7.41, "neighbours": 2, "spins": "parallel", "J_meV": -0.02}]}, "ground_state": {"method": "r²SCAN+U", "program": "dft", "energy_above_hull_meV_per_atom": 10, "magnetic_order": "antiferromagnetic"}, "notes_on_the_results": {"notes": ["They are fitted to E = −Σ J e·e over pairs of unit vectors, so a positive J favours parallel spins. There are 7 couplings, out to 7.4 Å, which take in those of longer bonds. Of the couplings, 1 is too small to tell from none, and taken as none. The fit has no separate term for one bond within that reach. The fit misses the energies by 0.01 meV per spin, where those energies span 3.1 meV per spin.", "All of one atom's couplings add up to: Mn +2.43 meV. In such a sum each counts as positive where it favours this order. In the model, parallel spins lie 3.1 meV per spin above this order, with the structure held.", "Cooled in UppASD, the model ends in a spiral or canted state, 0.02 meV per spin below this order. That gain is 1.3% of the cooled state's energy. In that state the Mn–Mn pairs at 5.31 Å that are parallel in this order have a mean cosine of +0.31, and the Mn–Mn pairs at 5.58 Å that are opposed in this order have a mean cosine of −0.54. The gain is under twice what the fit misses its own energies by, so it doesn't show which state is really lower.", "In a classical Monte Carlo (UppASD) the cooled state orders at 2.9 K, against 9.5 K in mean field. Since that state isn't the collinear order that was calculated, neither of its temperatures is given as a value.", "The remaining notes are on the crystal's structure and ground state.", "Only estimates put some other structures of this formula higher, so one may still be lower. They rest on stored DFT results in the DFT code's r²SCAN+U+rVV10, shifted by a fit to the scale of the DFT code's r²SCAN+U. Only the shift depends on structures that a learned potential relaxed."]}, "run_times": {"this_property": ["r²SCAN+U single point, 2 runs (14 atoms, 63 k-points, spin-polarised): 19 to 31 s each on 4 vCPUs (Intel Xeon).", "r²SCAN+U single point, 14 runs (28 atoms, 30 k-points, spin-polarised): 18 to 55 s each on 16 vCPUs, summing to 7.2 min.", "UppASD, classical Heisenberg Monte Carlo temperature scan with the model's ground state (2 spins and 14 couplings per cell, supercells of some thousands of spins): 2.0 min on 16 vCPUs (AMD EPYC).", "Together these used 2.5 vCPU-hours."]}}